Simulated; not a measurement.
{"material": "amorphous SiO₂/largely crystalline HfO₂ with an oxide layer of 75% Ga and 25% Ba", "family": "dipole layers between amorphous silica and largely crystalline hafnia", "design": {"dopant": "Ga", "codopant": "Ba", "share": 25}, "added_cations_1e14_per_cm2": {"Ba": 1.81, "Ga": 5.44}, "method": "Learned potentials made this structure. NEP89 quenched the two films, and PET-MAD relaxed them, and then, with every mass set to 25 u, melted the middle of the stack at 5000 K, held it at 3200 K for 4.5 ps, cooled it to 1400 K in 9 ps and then to 100 K, and relaxed it. r²SCAN at 500 eV (PAW, Γ point, dipole correction) then relaxed it for up to 12 steps, towards 0.12 eV/Å. Atoms tagged 0 stayed where the potentials put them, and those tagged 2 moved as one body. The undoped stacks' and crystalline oxides' values were calculated beforehand in the DFT code, with the same PAW files. A threshold shift is the vacuum step of a blank, which is the same stack with a layer of HfO₂, less this stack's.", "check_against_measurements": "This method missed its check: for six elements, differences between mean shifts were 0.32 V off, where 0.25 was allowed and predicting no change gives 0.44. That supports a large change's direction, and not its size. The other quantities are unchecked. No measured shift was compared for Ba. No measured shift was compared for Ga.", "limits": "There is no silicon channel, gate metal or fixed charge, and the layer was put at the interface by hand. The potentials have no explicit long-range electrostatics. PET-MAD's energies favour large dipoles more than r²SCAN's do, so it probably exaggerates differences between layers. The slab's free faces can set its gap. The melt's height is fixed by an assumed volume for each oxide, which the added thickness mostly repeats.", "note": "This is one small glass. Its step scatters from glass to glass by 0.6 to 1.2 V, depending on the layer, so only the mean of many is a prediction. A state's shares are as the DFT code divides it among the atoms, and another division would give other shares.", "zero_of_the_shifts": "The blank only adds HfO₂ to HfO₂, which should shift nothing, yet its vacuum step lies 0.26 ± 0.05 V from that of the stack with no layer, for an unknown cause. So the zero of these shifts is unsure by about that much, and those from the blank were mostly more negative than the measured ones.", "threshold_shift_of_all_cells_V": {"mean": -0.39, "standard_error": 0.079, "cells": 128, "mean_from_the_stack_with_no_layer": -0.126}, "r2SCAN": {"vacuum_step_hafnia_less_silica_eV": -1.448, "slab_gap_eV": 3.99, "highest_filled_state_shares": {"O": 0.93, "Si": 0.0, "Hf": 0.06, "Ba": 0.0, "Ga": 0.01}, "lowest_empty_state_shares": {"O": 0.57, "Si": 0.02, "Hf": 0.13, "Ba": 0.02, "Ga": 0.26}, "threshold_shift_V": -0.497, "largest_force_left_eV_per_angstrom": 0.093, "dopants": {"Ba": {"effective_coordination_number": 5.89, "oxygen_bond_angstrom": 2.685, "share_of_its_oxygens_on_Si": 0.36, "share_of_its_oxygens_on_Hf": 0.55}, "Ga": {"effective_coordination_number": 3.91, "oxygen_bond_angstrom": 1.849, "share_of_its_oxygens_on_Si": 0.35, "share_of_its_oxygens_on_Hf": 0.65}}, "Si_O_Si_bridges": 44, "oxygens_on_one_Si": 8, "O_O_bonds": 0}, "structure_from_the_learned_potentials": {"cell_angstrom": [10.5, 10.5, 29.0], "elements": "O O O O O Si Si O Si Si Si Si O O O O O O Si O O O Si O Si Si O Si Si O O O O O O Si O O O O Si O O O O Si Si Si O O O Si Si Si O O O O O O O Si O O O Si O O Si Si O O Hf Hf O Hf Hf O Hf O O O O O Hf O O O O Hf O O Hf Hf Hf Hf Hf O Hf O O Hf Hf O O O O O O O O Hf O O Hf O Hf O O O O O Hf O O Hf O O O O O Hf O O O O Hf O Hf O O O Hf O O Ba Ga Ga O Ga O O Ga O O O Ba Ga Ga O O O O", "tags": "1110001010101101001111000100110001011100111010110101001111011100011100002121211222111211111221211111222121112222222222212111111221222111211212221111111111111111111", "positions_angstrom": [[7.314, 0.371, 9.941], [1.006, 7.935, 9.535], [9.62, 9.913, 13.653], [3.056, 2.138, 5.369], [9.836, 2.84, 7.662], [6.588, 8.017, 8.618], [8.558, 5.5, 11.645], [6.633, 6.939, 7.414], [2.586, 8.225, 9.302], [5.746, 5.693, 6.926], [6.176, 3.93, 11.216], [9.728, 3.36, 6.107], [9.48, 9.755, 10.669], [4.396, 1.66, 13.732], [7.892, 8.933, 8.464], [2.971, 1.457, 11.389], [4.562, 0.267, 6.536], [6.863, 2.815, 7.602], [6.059, 6.774, 11.49], [0.671, 0.58, 12.111], [7.667, 4.412, 10.794], [6.381, 7.38, 10.062], [1.737, 2.535, 6.202], [1.404, 1.349, 7.279], [3.181, 6.99, 6.782], [0.444, 6.455, 9.993], [0.522, 5.616, 8.611], [4.098, 9.515, 7.403], [9.66, 0.055, 12.12], [2.706, 7.308, 13.151], [2.936, 9.624, 8.554], [5.341, 8.984, 8.292], [10.031, 4.957, 6.232], [3.59, 9.821, 12.852], [1.696, 6.51, 6.381], [1.365, 1.753, 11.218], [3.304, 8.277, 10.728], [5.123, 7.713, 12.425], [3.284, 7.019, 8.416], [5.412, 4.876, 8.288], [4.077, 0.81, 12.389], [0.733, 1.641, 9.721], [5.308, 5.321, 11.423], [1.871, 3.975, 6.971], [6.223, 3.202, 12.668], [6.883, 3.196, 6.007], [1.379, 6.341, 12.881], [5.627, 2.693, 14.121], [3.531, 8.483, 6.28], [0.95, 3.14, 11.848], [0.426, 2.668, 5.247], [3.616, 8.324, 12.276], [5.512, 3.273, 8.402], [0.095, 1.511, 8.234], [9.43, 6.345, 10.557], [7.438, 6.53, 12.31], [1.379, 6.033, 11.266], [9.23, 4.772, 12.874], [6.562, 4.777, 5.877], [5.498, 0.753, 11.628], [7.177, 9.451, 12.402], [8.604, 10.105, 9.303], [9.449, 0.382, 8.136], [4.343, 6.039, 6.202], [8.344, 2.953, 5.399], [7.042, 0.329, 11.541], [5.571, 3.017, 10.011], [6.879, 1.983, 15.025], [0.892, 5.282, 7.072], [4.426, 1.811, 6.16], [4.299, 2.592, 7.583], [5.72, 2.302, 5.312], [7.383, 1.809, 23.323], [0.198, 8.35, 19.531], [2.13, 0.666, 23.743], [0.352, 3.037, 19.58], [3.882, 1.816, 23.323], [7.385, 4.782, 18.216], [9.39, 5.505, 18.129], [2.127, 5.919, 23.751], [0.379, 3.069, 21.744], [9.13, 8.359, 23.692], [5.66, 4.248, 20.114], [2.075, 9.069, 20.053], [3.979, 2.893, 19.539], [5.634, 0.666, 23.746], [0.033, 7.135, 13.301], [5.949, 1.859, 18.842], [0.277, 4.108, 17.927], [9.298, 0.572, 18.347], [9.117, 9.654, 20.049], [0.377, 5.595, 21.936], [3.877, 7.069, 23.32], [2.276, 7.235, 17.211], [9.13, 9.727, 22.214], [7.413, 3.135, 19.48], [7.288, 8.481, 19.684], [9.348, 5.734, 16.186], [0.238, 9.828, 15.706], [2.182, 3.83, 20.088], [9.127, 5.917, 23.753], [0.379, 1.812, 23.323], [5.631, 9.73, 22.218], [7.298, 9.685, 17.932], [5.629, 5.922, 23.75], [8.388, 1.137, 12.14], [5.84, 7.115, 19.709], [4.497, 1.086, 16.555], [7.382, 0.344, 21.925], [5.629, 3.108, 23.698], [9.131, 3.104, 23.706], [2.129, 9.733, 22.214], [2.126, 8.36, 23.686], [0.379, 8.321, 21.733], [7.38, 7.066, 23.323], [0.379, 0.348, 21.928], [9.129, 4.476, 22.231], [7.389, 3.067, 21.744], [5.626, 8.362, 23.692], [3.077, 1.315, 18.876], [3.88, 8.321, 21.734], [6.518, 9.771, 15.415], [6.335, 0.94, 16.936], [3.578, 6.65, 18.753], [0.488, 1.466, 18.365], [3.987, 8.392, 19.629], [9.128, 0.455, 16.16], [7.384, 8.316, 21.736], [3.879, 5.594, 21.937], [0.892, 7.928, 15.763], [3.883, 0.347, 21.93], [5.63, 4.482, 22.228], [2.132, 3.107, 23.698], [8.528, 8.165, 15.281], [10.219, 2.774, 14.812], [8.955, 1.856, 19.856], [0.378, 7.068, 23.32], [3.384, 8.984, 17.673], [5.458, 5.6, 18.398], [9.128, 0.661, 23.744], [9.231, 4.382, 20.047], [7.382, 5.593, 21.936], [2.127, 4.48, 22.227], [3.882, 3.069, 21.741], [6.109, 6.96, 16.926], [2.438, 3.406, 16.034], [3.042, 0.298, 17.374], [8.735, 2.246, 15.643], [1.798, 0.371, 16.007], [9.943, 6.9, 14.997], [3.03, 5.956, 16.086], [0.732, 6.751, 18.447], [0.142, 3.758, 13.333], [4.218, 4.069, 17.968], [0.003, 9.404, 17.791], [1.488, 5.0, 13.792], [5.015, 6.207, 14.643], [7.819, 9.472, 14.101], [7.122, 8.383, 16.52], [5.572, 9.607, 20.1], [4.981, 3.84, 14.985], [8.826, 7.248, 19.161], [8.05, 2.211, 17.436]]}, "structure_after_r2SCAN": {"cell_angstrom": [10.5, 10.5, 29.0], "elements": "O O O O O Si Si O Si Si Si Si O O O O O O Si O O O Si O Si Si O Si Si O O O O O O Si O O O O Si O O O O Si Si Si O O O Si Si Si O O O O O O O Si O O O Si O O Si Si O O Hf Hf O Hf Hf O Hf O O O O O Hf O O O O Hf O O Hf Hf Hf Hf Hf O Hf O O Hf Hf O O O O O O O O Hf O O Hf O Hf O O O O O Hf O O Hf O O O O O Hf O O O O Hf O Hf O O O Hf O O Ba Ga Ga O Ga O O Ga O O O Ba Ga Ga O O O O", "tags": "1110001010101101001111000100110001011100111010110101001111011100011100002121211222111211111221211111222121112222222222212111111221222111211212221111111111111111111", "positions_angstrom": [[7.279, 0.428, 9.858], [0.963, 7.962, 9.475], [9.498, 9.912, 13.572], [3.056, 2.138, 5.369], [9.836, 2.84, 7.662], [6.588, 8.017, 8.618], [8.477, 5.573, 11.568], [6.633, 6.939, 7.414], [2.554, 8.225, 9.278], [5.746, 5.693, 6.926], [6.1, 3.994, 11.175], [9.728, 3.36, 6.107], [9.434, 9.791, 10.645], [4.295, 1.71, 13.61], [7.892, 8.933, 8.464], [2.896, 1.452, 11.298], [4.562, 0.267, 6.536], [6.863, 2.815, 7.602], [5.984, 6.816, 11.478], [0.575, 0.664, 12.12], [7.565, 4.512, 10.708], [6.334, 7.392, 10.05], [1.737, 2.535, 6.202], [1.404, 1.349, 7.279], [3.181, 6.99, 6.782], [0.397, 6.492, 9.958], [0.522, 5.616, 8.611], [4.098, 9.515, 7.403], [9.577, 0.105, 12.077], [2.601, 7.352, 13.126], [2.936, 9.624, 8.554], [5.341, 8.984, 8.292], [10.031, 4.957, 6.232], [3.513, 9.854, 12.799], [1.696, 6.51, 6.381], [1.306, 1.794, 11.205], [3.242, 8.272, 10.71], [5.045, 7.749, 12.412], [3.284, 7.019, 8.416], [5.412, 4.876, 8.288], [4.005, 0.826, 12.296], [0.678, 1.665, 9.72], [5.217, 5.371, 11.405], [1.871, 3.975, 6.971], [6.163, 3.26, 12.615], [6.883, 3.196, 6.007], [1.278, 6.388, 12.831], [5.505, 2.736, 14.027], [3.531, 8.483, 6.28], [0.953, 3.207, 11.811], [0.426, 2.668, 5.247], [3.534, 8.348, 12.257], [5.512, 3.273, 8.402], [0.095, 1.511, 8.234], [9.366, 6.405, 10.484], [7.374, 6.586, 12.28], [1.325, 6.062, 11.222], [9.131, 4.796, 12.773], [6.562, 4.777, 5.877], [5.416, 0.776, 11.522], [7.08, 9.471, 12.27], [8.574, 10.13, 9.278], [9.449, 0.382, 8.136], [4.343, 6.039, 6.202], [8.344, 2.953, 5.399], [6.963, 0.367, 11.449], [5.523, 3.03, 10.005], [6.744, 2.034, 14.916], [0.892, 5.282, 7.072], [4.426, 1.811, 6.16], [4.299, 2.592, 7.583], [5.72, 2.302, 5.312], [7.184, 1.834, 23.136], [-0.001, 8.367, 19.344], [1.931, 0.691, 23.556], [0.158, 3.068, 19.392], [3.683, 1.841, 23.136], [7.178, 4.811, 18.027], [9.195, 5.535, 17.934], [1.928, 5.944, 23.564], [0.18, 3.094, 21.557], [8.931, 8.384, 23.505], [5.465, 4.278, 19.934], [1.872, 9.106, 19.862], [3.789, 2.919, 19.363], [5.435, 0.691, 23.559], [-0.092, 7.179, 13.164], [5.765, 1.902, 18.659], [0.077, 4.13, 17.74], [9.107, 0.598, 18.205], [8.915, 9.666, 19.875], [0.178, 5.62, 21.749], [3.678, 7.094, 23.134], [2.116, 7.25, 17.047], [8.931, 9.752, 22.027], [7.229, 3.172, 19.299], [7.084, 8.49, 19.505], [9.143, 5.729, 15.984], [0.073, 9.856, 15.58], [1.983, 3.852, 19.901], [8.928, 5.942, 23.567], [0.18, 1.837, 23.137], [5.432, 9.756, 22.031], [7.114, 9.731, 17.773], [5.43, 5.947, 23.563], [8.292, 1.17, 12.084], [5.632, 7.133, 19.583], [4.344, 1.08, 16.357], [7.183, 0.369, 21.739], [5.43, 3.133, 23.511], [8.932, 3.129, 23.519], [1.93, 9.758, 22.027], [1.927, 8.386, 23.5], [0.18, 8.346, 21.547], [7.181, 7.092, 23.136], [0.18, 0.373, 21.741], [8.93, 4.502, 22.044], [7.19, 3.092, 21.558], [5.427, 8.387, 23.506], [2.901, 1.363, 18.647], [3.681, 8.346, 21.548], [6.35, 9.807, 15.248], [6.167, 0.983, 16.779], [3.376, 6.684, 18.608], [0.298, 1.488, 18.199], [3.789, 8.432, 19.453], [8.939, 0.476, 16.008], [7.185, 8.341, 21.549], [3.68, 5.619, 21.751], [0.714, 7.952, 15.619], [3.684, 0.372, 21.743], [5.431, 4.507, 22.041], [1.932, 3.132, 23.511], [8.338, 8.163, 15.14], [10.075, 2.774, 14.676], [8.763, 1.883, 19.706], [0.179, 7.094, 23.133], [3.204, 9.005, 17.482], [5.257, 5.634, 18.257], [8.929, 0.686, 23.557], [9.032, 4.42, 19.852], [7.183, 5.618, 21.75], [1.928, 4.505, 22.04], [3.682, 3.094, 21.554], [5.918, 7.043, 16.833], [2.282, 3.421, 15.899], [2.88, 0.316, 17.167], [8.596, 2.277, 15.521], [1.625, 0.414, 15.821], [9.772, 6.93, 14.847], [2.92, 5.996, 15.944], [0.53, 6.777, 18.257], [0.037, 3.797, 13.247], [4.014, 4.106, 17.811], [-0.182, 9.435, 17.633], [1.346, 5.06, 13.753], [4.952, 6.204, 14.566], [7.682, 9.495, 13.98], [6.946, 8.44, 16.373], [5.379, 9.638, 19.907], [4.826, 3.856, 14.895], [8.618, 7.283, 18.94], [7.896, 2.255, 17.3]]}, "run_times": ["melt and quench of 2 cells with the learned potential PET-MAD, 64 runs (163 atoms): 2,168 to 7,586 s each on 4 vCPUs (AMD EPYC, Intel Xeon).", "r²SCAN relaxation, 128 runs (163 atoms): 116 to 710 s each on 16 vCPUs (AMD EPYC, Intel Xeon).", "HSE06 single point, 4 runs (163 atoms): 454 to 679 s each on 16 vCPUs (AMD EPYC)."]}